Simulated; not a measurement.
{"formula": "Na3NiH5", "space_group": "Cmcm", "property": "electric field gradients and quadrupole couplings", "method": {"name": "r²SCAN", "program": "our DFT code", "known_error": "In our tests on 74 crystals, 83 quadrupole couplings of various elements lay typically 10% from the measured ones, and within 25% four times in five, though small ones can be far off."}, "notes": ["The gradients are for atoms at rest. Vzz is the tensor's principal value of largest size. A coupling is the size of eQVzz/h, for the isotope's tabulated quadrupole moment Q (Stone, IAEA, INDC(NDS)-0833, 2021). A site's number counts its element's sites in the structure's order.", "The gradient at Ni is less sure than the known error says. In our repeats of gradients over 0.3 × 10²¹ V/m² that passed our other checks, our DFT code's and VASP's sizes differed by over a quarter at 17 of 48 sites of Ni and 12 of 44 of Ir, against 4% of all others.", "Our tests had no ²H."], "caution": "Some of these results are doubtful; see the notes after them.", "values": {"sites": {"Na1": {"Vzz_1e21_V_per_m2": -1.08, "asymmetry": 0.9, "Vzz_axis": "along b (towards a neighbouring H)", "isotope": "23Na", "quadrupole_coupling_size_MHz": 2.73, "highest_NQR_line_MHz": 1.54}, "Na2": {"Vzz_1e21_V_per_m2": -0.46, "asymmetry": 0.92, "Vzz_axis": "at 42° to the line to its nearest atom, an H", "isotope": "23Na", "quadrupole_coupling_size_MHz": 1.15, "highest_NQR_line_MHz": 0.649}, "Ni": {"Vzz_1e21_V_per_m2": -13.1, "asymmetry": 0.49, "isotope": "61Ni", "quadrupole_coupling_size_MHz": 51.3, "highest_NQR_line_MHz": 26.6}, "H1": {"Vzz_1e21_V_per_m2": 0.61, "asymmetry": 0.09, "isotope": "2H", "quadrupole_coupling_size_MHz": 0.042, "highest_NQR_line_MHz": 0.033}, "H2": {"Vzz_1e21_V_per_m2": 1.2, "asymmetry": 0.06, "isotope": "2H", "quadrupole_coupling_size_MHz": 0.083, "highest_NQR_line_MHz": 0.063}, "H3": {"Vzz_1e21_V_per_m2": 1.16, "asymmetry": 0.04, "isotope": "2H", "quadrupole_coupling_size_MHz": 0.08, "highest_NQR_line_MHz": 0.061}}}, "structure": {"cell": {"a": 7.536, "b": 6.89, "c": 7.402}, "sites": [["Na", "4c", 0, 0.1723, 0.25], ["Na", "8e", 0.2919, 0, 0], ["Ni", "4c", 0, 0.7472, 0.25], ["H", "4c", 0, 0.5069, 0.25], ["H", "8f", 0, 0.2048, 0.5494], ["H", "8g", 0.2002, 0.7722, 0.25]], "relaxed_in": "r²SCAN", "starting_structure": "a calculated one from the Open Quantum Materials Database"}, "ground_state": {"method": "r²SCAN", "program": "our DFT code", "energy_above_hull_meV_per_atom": 9, "magnetic_order": "none"}, "notes_on_the_results": {"notes": ["Where the asymmetry is near 1, Vzz's sign and axis say little.", "The remaining notes are on the crystal's structure and ground state.", "At its size, the gap in r²SCAN is typically 20 to 40% too narrow, by our tests, and can be under half the real one."]}, "run_times": {"this_property": ["Our DFT code, r²SCAN single point with electric field gradients (18 atoms, 192 k-points): 11 s on 4 vCPUs (AMD EPYC)."]}}